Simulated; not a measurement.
{"material": "amorphous SiO₂/largely crystalline HfO₂ with an oxide layer of 75% Al and 25% Pb", "family": "dipole layers between amorphous silica and largely crystalline hafnia", "design": {"dopant": "Pb", "codopant": "Al", "share": 75}, "added_cations_1e14_per_cm2": {"Al": 5.44, "Pb": 1.81}, "method": "Learned potentials made this structure. NEP89 quenched the two films, and PET-MAD relaxed them, and then, with every mass set to 25 u, melted the middle of the stack at 5000 K, held it at 3200 K for 4.5 ps, cooled it to 1400 K in 9 ps and then to 100 K, and relaxed it. r²SCAN at 500 eV (PAW, Γ point, dipole correction) then relaxed it for up to 12 steps, towards 0.12 eV/Å. Atoms tagged 0 stayed where the potentials put them, and those tagged 2 moved as one body. The undoped stacks' and crystalline oxides' values were calculated beforehand in the DFT code, with the same PAW files. A threshold shift is the vacuum step of a blank, which is the same stack with a layer of HfO₂, less this stack's.", "check_against_measurements": "This method missed its check: for six elements, differences between mean shifts were 0.32 V off, where 0.25 was allowed and predicting no change gives 0.44. That supports a large change's direction, and not its size. The other quantities are unchecked. Measured with Al alone, in other stacks: +40 mV for each 10¹⁴/cm² (Suarez-Segovia et al., IEEE Electron Device Letters), and +0.12 V for 0.56 nm of its oxide (Zheng et al., IEEE Transactions on Electron Devices, 2022). No measured shift was compared for Pb.", "limits": "There is no silicon channel, gate metal or fixed charge, and the layer was put at the interface by hand. The potentials have no explicit long-range electrostatics. PET-MAD's energies favour large dipoles more than r²SCAN's do, so it probably exaggerates differences between layers. The slab's free faces can set its gap. The melt's height is fixed by an assumed volume for each oxide, which the added thickness mostly repeats.", "note": "This is one small glass. Its step scatters from glass to glass by 0.6 to 1.2 V, depending on the layer, so only the mean of many is a prediction. A state's shares are as the DFT code divides it among the atoms, and another division would give other shares.", "zero_of_the_shifts": "The blank only adds HfO₂ to HfO₂, which should shift nothing, yet its vacuum step lies 0.26 ± 0.05 V from that of the stack with no layer, for an unknown cause. So the zero of these shifts is unsure by about that much, and those from the blank were mostly more negative than the measured ones. This layer's mean shift is negative from the blank and positive from the stack with no layer, so the calculation doesn't show which way it moves a threshold.", "threshold_shift_of_all_cells_V": {"mean": -0.208, "standard_error": 0.081, "cells": 128, "mean_from_the_stack_with_no_layer": 0.057}, "r2SCAN": {"vacuum_step_hafnia_less_silica_eV": -0.47, "slab_gap_eV": 4.349, "highest_filled_state_shares": {"O": 0.91, "Si": 0.0, "Hf": 0.04, "Al": 0.0, "Pb": 0.05}, "lowest_empty_state_shares": {"O": 0.43, "Si": 0.04, "Hf": 0.5, "Al": 0.01, "Pb": 0.02}, "threshold_shift_V": -0.632, "largest_force_left_eV_per_angstrom": 0.08, "dopants": {"Al": {"effective_coordination_number": 4.08, "oxygen_bond_angstrom": 1.788, "share_of_its_oxygens_on_Si": 0.33, "share_of_its_oxygens_on_Hf": 0.62}, "Pb": {"effective_coordination_number": 3.19, "oxygen_bond_angstrom": 2.349, "share_of_its_oxygens_on_Si": 0.0, "share_of_its_oxygens_on_Hf": 1.0}}, "Si_O_Si_bridges": 43, "oxygens_on_one_Si": 9, "O_O_bonds": 0}, "structure_from_the_learned_potentials": {"cell_angstrom": [10.5, 10.5, 29.0], "elements": "O Si O Si O O Si Si O Si O Si O O O O Si O O O O Si Si O O O Si O O O O O Si O O O O Si O O O O Si O O Si Si Si O O O Si O O Si O O O O O O Si Si O O O O O Si Si Si Si O O O O O Hf O Hf O Hf O O O O Hf O O O Hf O O O Hf Hf O O O O O Hf O O O Hf O O O O O Hf Hf Hf Hf Hf Hf O O Hf O O O O Hf Hf O Hf O O Hf O Hf O O O O Hf Hf Hf O O O O O Al O Al O O O Al Al O O O O O Pb O Al Al Pb", "tags": "1100011110000011101010000110011010101000100101000000110010011111111111001212111211112212122112111112212212221221121221222122121222221111221212111111111111111111111", "positions_angstrom": [[1.257, 9.358, 13.58], [6.978, 2.489, 11.351], [5.775, 4.204, 5.665], [0.482, 7.724, 6.309], [7.397, 4.171, 7.675], [2.777, 3.867, 10.156], [5.622, 0.071, 11.019], [2.148, 9.29, 14.95], [6.961, 3.72, 12.39], [7.151, 4.893, 6.228], [1.87, 5.605, 8.544], [2.647, 4.184, 8.554], [4.549, 8.046, 6.566], [10.038, 4.964, 7.54], [7.069, 2.828, 9.766], [5.759, 6.088, 11.254], [5.935, 7.016, 9.971], [0.224, 9.252, 5.764], [7.378, 7.73, 9.948], [6.677, 8.81, 7.679], [5.636, 1.617, 11.496], [1.114, 0.074, 6.217], [10.056, 5.0, 5.909], [2.691, 8.866, 8.47], [0.391, 0.531, 7.585], [1.048, 4.838, 12.043], [2.583, 4.56, 11.638], [0.072, 7.45, 7.884], [1.223, 1.496, 5.436], [10.174, 5.814, 10.012], [0.189, 0.761, 12.164], [8.544, 4.627, 5.404], [3.261, 9.221, 9.977], [0.797, 4.043, 5.428], [3.279, 3.765, 12.819], [3.434, 2.932, 5.72], [6.848, 10.216, 9.966], [5.918, 7.465, 7.198], [4.088, 4.281, 7.819], [10.306, 6.548, 5.426], [4.761, 7.426, 13.378], [8.363, 1.619, 7.77], [0.286, 5.98, 8.565], [9.93, 3.262, 10.993], [2.669, 10.062, 6.27], [8.108, 4.562, 13.221], [9.507, 0.617, 8.392], [7.537, 9.067, 9.025], [5.611, 6.534, 8.49], [2.092, 7.518, 6.257], [8.942, 9.605, 8.497], [4.738, 3.371, 6.622], [8.211, 1.518, 11.79], [9.956, 1.069, 9.823], [7.131, 2.637, 8.16], [1.788, 3.089, 7.682], [8.917, 5.45, 12.129], [5.706, 2.26, 7.393], [6.842, 6.506, 6.26], [9.138, 3.579, 13.966], [4.308, 10.427, 10.031], [9.726, 1.678, 11.27], [4.48, 6.874, 11.937], [4.434, 7.932, 10.494], [3.142, 6.086, 11.669], [0.768, 2.811, 17.766], [3.65, 9.544, 14.562], [2.106, 9.502, 11.076], [1.572, 10.432, 12.391], [10.133, 4.835, 11.301], [1.808, 2.898, 6.044], [3.081, 8.616, 6.904], [1.984, 7.903, 15.818], [1.999, 8.955, 23.592], [3.359, 3.266, 17.947], [5.499, 8.953, 23.588], [8.924, 0.137, 19.932], [0.434, 6.686, 19.438], [7.787, 7.548, 17.479], [3.75, 2.555, 23.154], [5.864, 7.922, 19.248], [3.672, 1.64, 19.572], [3.952, 8.616, 17.826], [6.117, 9.64, 15.358], [3.752, 4.025, 21.763], [7.251, 4.024, 21.772], [5.294, 4.108, 18.279], [2.008, 6.512, 23.536], [2.087, 7.924, 19.47], [0.249, 4.028, 21.775], [7.248, 2.551, 23.158], [7.316, 10.178, 17.924], [5.374, 0.225, 19.914], [8.998, 6.511, 23.543], [4.0, 7.047, 19.393], [2.213, 1.914, 16.546], [4.006, 5.771, 17.905], [6.288, 2.253, 17.626], [1.986, 5.333, 19.981], [2.003, 3.704, 23.584], [7.253, 1.299, 21.572], [5.921, 8.771, 17.156], [3.757, 6.553, 21.577], [0.242, 1.302, 21.577], [7.434, 5.591, 14.252], [5.502, 5.142, 22.06], [0.247, 9.273, 21.778], [7.252, 6.551, 21.581], [8.854, 2.555, 19.108], [3.748, 9.273, 21.771], [8.997, 3.702, 23.592], [0.165, 1.543, 19.452], [2.087, 9.501, 18.11], [3.75, 7.804, 23.164], [9.073, 9.244, 18.369], [0.249, 7.807, 23.171], [8.999, 5.143, 22.067], [2.018, 0.089, 19.908], [5.5, 1.259, 23.524], [7.249, 7.803, 23.168], [3.748, 1.298, 21.572], [9.037, 4.369, 16.584], [7.251, 9.271, 21.773], [5.501, 6.509, 23.537], [7.266, 5.739, 16.183], [0.248, 2.555, 23.162], [7.24, 4.993, 18.231], [5.5, 10.387, 22.054], [0.251, 6.554, 21.586], [8.997, 8.954, 23.596], [1.998, 10.39, 22.06], [5.497, 3.701, 23.584], [7.367, 6.656, 19.478], [0.138, 7.945, 17.665], [3.267, 0.689, 17.826], [9.074, 7.859, 19.791], [1.997, 1.263, 23.528], [8.998, 10.391, 22.061], [6.983, 1.281, 19.313], [2.002, 5.144, 22.062], [0.169, 0.026, 18.103], [8.995, 1.26, 23.535], [5.492, 5.49, 19.951], [5.745, 4.403, 16.194], [1.884, 2.68, 19.925], [8.862, 4.12, 18.324], [1.688, 10.454, 16.024], [1.856, 4.076, 18.672], [3.703, 2.226, 15.235], [9.29, 5.279, 19.673], [5.638, 9.681, 12.339], [0.779, 6.739, 16.435], [10.285, 4.103, 15.199], [5.382, 2.779, 19.809], [2.603, 1.065, 12.829], [0.303, 5.758, 15.135], [1.058, 5.55, 17.776], [1.241, 2.938, 14.954], [3.908, 5.874, 15.544], [5.716, 7.064, 16.084], [5.185, 9.12, 13.939], [2.66, 2.501, 13.81], [6.032, 1.994, 15.424]]}, "structure_after_r2SCAN": {"cell_angstrom": [10.5, 10.5, 29.0], "elements": "O Si O Si O O Si Si O Si O Si O O O O Si O O O O Si Si O O O Si O O O O O Si O O O O Si O O O O Si O O Si Si Si O O O Si O O Si O O O O O O Si Si O O O O O Si Si Si Si O O O O O Hf O Hf O Hf O O O O Hf O O O Hf O O O Hf Hf O O O O O Hf O O O Hf O O O O O Hf Hf Hf Hf Hf Hf O O Hf O O O O Hf Hf O Hf O O Hf O Hf O O O O Hf Hf Hf O O O O O Al O Al O O O Al Al O O O O O Pb O Al Al Pb", "tags": "1100011110000011101010000110011010101000100101000000110010011111111111001212111211112212122112111112212212221221121221222122121222221111221212111111111111111111111", "positions_angstrom": [[1.089, 9.086, 13.519], [6.962, 2.401, 11.33], [5.775, 4.204, 5.665], [0.482, 7.724, 6.309], [7.397, 4.171, 7.675], [2.768, 3.798, 10.132], [5.593, -0.019, 11.067], [2.023, 8.911, 14.858], [6.944, 3.632, 12.357], [7.151, 4.893, 6.228], [1.87, 5.605, 8.544], [2.647, 4.184, 8.554], [4.549, 8.046, 6.566], [10.038, 4.964, 7.54], [7.049, 2.792, 9.758], [5.861, 5.951, 11.166], [5.986, 6.975, 9.96], [0.224, 9.252, 5.764], [7.416, 7.707, 9.922], [6.677, 8.81, 7.679], [5.617, 1.539, 11.489], [1.114, 0.074, 6.217], [10.056, 5.0, 5.909], [2.691, 8.866, 8.47], [0.391, 0.531, 7.585], [1.081, 4.845, 12.01], [2.586, 4.414, 11.647], [0.072, 7.45, 7.884], [1.223, 1.496, 5.436], [10.161, 5.745, 9.999], [0.146, 0.589, 12.146], [8.544, 4.627, 5.404], [3.249, 9.099, 10.004], [0.797, 4.043, 5.428], [3.191, 3.493, 12.782], [3.434, 2.932, 5.72], [6.808, 10.163, 9.986], [5.918, 7.465, 7.198], [4.088, 4.281, 7.819], [10.306, 6.548, 5.426], [4.988, 7.192, 13.35], [8.363, 1.619, 7.77], [0.286, 5.98, 8.565], [10.004, 3.175, 11.038], [2.669, 10.062, 6.27], [8.14, 4.385, 13.193], [9.507, 0.617, 8.392], [7.537, 9.067, 9.025], [5.611, 6.534, 8.49], [2.092, 7.518, 6.257], [8.942, 9.605, 8.497], [4.738, 3.371, 6.622], [8.203, 1.434, 11.74], [9.984, 1.054, 9.811], [7.131, 2.637, 8.16], [1.788, 3.089, 7.682], [8.93, 5.328, 12.134], [5.706, 2.26, 7.393], [6.842, 6.506, 6.26], [9.135, 3.309, 13.85], [4.267, 10.318, 10.102], [9.738, 1.594, 11.285], [4.602, 6.681, 11.93], [4.468, 7.811, 10.522], [3.276, 5.878, 11.731], [0.729, 2.331, 17.696], [3.507, 9.097, 14.373], [2.05, 9.271, 11.063], [1.486, 10.184, 12.377], [10.159, 4.766, 11.296], [1.808, 2.898, 6.044], [3.081, 8.616, 6.904], [1.865, 7.556, 15.769], [1.966, 8.443, 23.505], [3.33, 2.803, 17.877], [5.466, 8.441, 23.5], [8.901, -0.343, 19.859], [0.392, 6.194, 19.362], [7.748, 7.096, 17.456], [3.717, 2.043, 23.067], [5.81, 7.433, 19.198], [3.641, 1.158, 19.494], [3.902, 8.139, 17.78], [5.934, 9.398, 15.422], [3.719, 3.513, 21.676], [7.219, 3.512, 21.685], [5.266, 3.634, 18.188], [1.975, 6.0, 23.449], [2.031, 7.44, 19.372], [0.216, 3.516, 21.688], [7.216, 2.039, 23.071], [7.3, 9.715, 17.871], [5.342, -0.267, 19.804], [8.966, 5.999, 23.456], [3.94, 6.551, 19.326], [2.202, 1.496, 16.471], [3.98, 5.308, 17.811], [6.274, 1.798, 17.524], [1.962, 4.846, 19.893], [1.97, 3.192, 23.496], [7.22, 0.786, 21.485], [5.854, 8.352, 17.169], [3.725, 6.041, 21.49], [0.209, 0.79, 21.49], [7.502, 5.381, 14.265], [5.469, 4.63, 21.973], [0.214, 8.761, 21.691], [7.219, 6.039, 21.494], [8.817, 2.068, 19.016], [3.715, 8.761, 21.684], [8.964, 3.19, 23.504], [0.14, 1.044, 19.37], [2.053, 9.033, 18.021], [3.718, 7.292, 23.077], [9.035, 8.75, 18.323], [0.216, 7.294, 23.084], [8.966, 4.631, 21.98], [1.992, -0.4, 19.821], [5.468, 0.747, 23.437], [7.217, 7.291, 23.081], [3.715, 0.786, 21.485], [9.018, 3.938, 16.51], [7.219, 8.758, 21.686], [5.468, 5.997, 23.45], [7.255, 5.364, 16.177], [0.215, 2.043, 23.075], [7.217, 4.512, 18.171], [5.468, 9.875, 21.968], [0.219, 6.042, 21.499], [8.964, 8.442, 23.509], [1.965, 9.878, 21.973], [5.464, 3.189, 23.497], [7.328, 6.176, 19.422], [0.042, 7.421, 17.606], [3.223, 0.227, 17.74], [9.032, 7.37, 19.755], [1.965, 0.751, 23.441], [8.965, 9.879, 21.974], [6.958, 0.807, 19.232], [1.97, 4.632, 21.974], [0.135, -0.481, 18.03], [8.963, 0.748, 23.448], [5.448, 4.992, 19.861], [5.734, 4.021, 16.109], [1.851, 2.193, 19.851], [8.831, 3.635, 18.241], [1.634, 10.085, 15.933], [1.817, 3.59, 18.598], [3.686, 1.866, 15.163], [9.26, 4.782, 19.587], [5.624, 9.603, 12.392], [0.746, 6.295, 16.371], [10.262, 3.722, 15.14], [5.355, 2.291, 19.713], [2.574, 0.764, 12.798], [0.283, 5.364, 15.041], [1.042, 5.071, 17.684], [1.21, 2.574, 14.896], [3.936, 5.459, 15.488], [5.701, 6.698, 16.046], [5.139, 8.887, 13.932], [2.628, 2.201, 13.767], [6.039, 1.535, 15.333]]}, "run_times": ["melt and quench of 2 cells with the learned potential PET-MAD, 64 runs (163 atoms): 2,264 to 5,360 s each on 4 vCPUs (AMD EPYC, Intel Xeon).", "r²SCAN relaxation, 128 runs (163 atoms): 98 to 851 s each on 16 vCPUs (AMD EPYC, Intel Xeon).", "HSE06 single point, 4 runs (163 atoms): 408 to 839 s each on 16 vCPUs (AMD EPYC, Intel Xeon)."]}